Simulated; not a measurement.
{"formula": "CsHg2Cl5", "space_group": "P2_1/m", "property": "electric field gradients and quadrupole couplings", "method": {"name": "r²SCAN+rVV10", "program": "dft", "known_error": "These runs use's own PAW data, which differ from the ground state's."}, "notes": ["The gradients are for atoms at rest. Vzz is the tensor's principal value of largest size. A coupling is the size of eQVzz/h, for the isotope's tabulated quadrupole moment Q (Stone, IAEA, INDC(NDS)-0833, 2021). A site's number counts its element's sites in the structure's order.", "Spin–orbit coupling is left out, which can move the gradients at and beside Hg. In our tests it moved some heavy elements' by next to nothing, and Bi's in Bi₂Se₃ by over half.", "The remaining notes are on the crystal's structure and ground state.", "The gap of a halide in r²SCAN+rVV10 is typically 25 to 35% too narrow, by our tests."], "caution": "Some of these results are doubtful; see the notes after them.", "structure": {"cell": {"a": 8.2, "b": 6.042, "c": 9.59, "beta": 102.55}, "sites": [["Cs", "2e", 0.0259, 0.25, 0.218], ["Hg", "2e", 0.4643, 0.25, 0.8747], ["Hg", "2e", 0.6481, 0.25, 0.4858], ["Cl", "2e", 0.1896, 0.25, 0.9032], ["Cl", "2e", 0.3673, 0.25, 0.5264], ["Cl", "2e", 0.5741, 0.25, 0.2004], ["Cl", "2e", 0.7396, 0.25, 0.8475], ["Cl", "2e", 0.94, 0.25, 0.5603]], "relaxed_in": "r²SCAN+rVV10", "starting_structure": "a calculated one from the Open Quantum Materials Database"}, "values": {"sites": {"Cs": {"Vzz_1e21_V_per_m2": 1.32, "asymmetry": 0.09, "isotope": "133Cs", "quadrupole_coupling_size_MHz": 0.109, "highest_NQR_line_MHz": 0.023}, "Hg1": {"Vzz_1e21_V_per_m2": -52.9, "asymmetry": 0.06, "Vzz_axis": "towards a neighbouring Cl", "isotope": "201Hg", "quadrupole_coupling_size_MHz": 495, "highest_NQR_line_MHz": 247}, "Hg2": {"Vzz_1e21_V_per_m2": -40.5, "asymmetry": 0.67, "Vzz_axis": "towards a neighbouring Cl", "isotope": "201Hg", "quadrupole_coupling_size_MHz": 379, "highest_NQR_line_MHz": 203}, "Cl1": {"Vzz_1e21_V_per_m2": 23.3, "asymmetry": 0.05, "isotope": "35Cl", "quadrupole_coupling_size_MHz": 45.9, "highest_NQR_line_MHz": 23.0}, "Cl2": {"Vzz_1e21_V_per_m2": 14.6, "asymmetry": 0.42, "isotope": "35Cl", "quadrupole_coupling_size_MHz": 28.8, "highest_NQR_line_MHz": 14.8}, "Cl3": {"Vzz_1e21_V_per_m2": 9.4, "asymmetry": 0.86, "isotope": "35Cl", "quadrupole_coupling_size_MHz": 18.6, "highest_NQR_line_MHz": 10.4}, "Cl4": {"Vzz_1e21_V_per_m2": 22.4, "asymmetry": 0.06, "isotope": "35Cl", "quadrupole_coupling_size_MHz": 44.3, "highest_NQR_line_MHz": 22.1}, "Cl5": {"Vzz_1e21_V_per_m2": 22.8, "asymmetry": 0.01, "isotope": "35Cl", "quadrupole_coupling_size_MHz": 45.0, "highest_NQR_line_MHz": 22.5}}}, "ground_state": {"method": "r²SCAN+rVV10", "program": "dft", "energy_above_hull_meV_per_atom": 1, "magnetic_order": "none"}, "notes_on_the_results": {"notes": ["We haven't compared a gradient at Hg1 and Hg2 with measurement, so the known error doesn't cover it.", "Where the asymmetry is near 1, Vzz's sign and axis say little.", "The remaining notes are on the crystal's structure and ground state.", "The crystal's relaxation moved far from the starting structure."]}, "run_times": {"this_property": ["r²SCAN+rVV10 single point with electric field gradients (16 atoms, 80 k-points): 23 s on 4 vCPUs (Intel Xeon)."]}}